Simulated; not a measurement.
{"formula": "Cs5BiF2", "space_group": "Cmcm", "property": "orbital make-up of the electronic states", "method": {"name": "r²SCAN+rVV10, with Löwdin's projections of the states", "program": "our DFT code", "known_error": "In our tests on 61 crystals, our DFT code and VASP agreed within 0.05 eV on a centre and 1 point on a share nine times in ten, but another choice of orbitals often changes a share by 10 to 60% of itself, and typically moves a centre by 0.1 eV, or by 0.3 for an early metal's d and 0.7 for a metal's p."}, "notes": ["Our DFT code projects the states on free atoms' orbitals, made orthogonal by Löwdin's method, and our own script averages over energy, so counts and shares are approximate.", "A shell's centre is the mean energy of the middle 80% of its filled states, over all its element's atoms, and its marks are the means around their 10% and 90% points. Its count includes its share of the bonds, so a formally empty shell has one too.", "What a shell has below the lowest energy that is counted, as in the 2s bands of N, O and F, is left out, so its count can be short.", "Energies are from the valence-band top, and states are counted down to −12 eV, or −17 for Cs 5p and Bi 6s. A shell may have gaps between its marks, so its centre is a mean and needn't be a level. Weight in a distant band can pull a mark far out, and the centre too.", "The shares of the highest filled and the lowest empty state are means over any states that are degenerate with them. Those within 0.3 eV can differ, since a flatter band nearby can outweigh that state.", "The empty d shell of Cs isn't projected on, so the other atoms' shares take in part of that weight.", "These states are calculated without spin–orbit coupling, which would split Bi 6p and Cs 5p, and could mix or swap the make-up of the band edges.", "The remaining notes are on the crystal's structure and ground state.", "The ground state's two gaps alone don't show whether spin–orbit coupling has inverted the bands.", "Without spin–orbit coupling, the gap in r²SCAN+rVV10 of a compound of Pb, Bi or Po can be far wider than the real one, as it is in PbTe and Bi₂Te₃.", "With spin–orbit coupling a gap in r²SCAN+rVV10 is usually too narrow, unless the bands are inverted, so it needn't be nearer the real one than the gap without."], "caution": "Some of these results are doubtful; see the notes after them.", "structure": {"cell": {"a": 6.361, "b": 13.794, "c": 14.942}, "sites": [["Cs", "4c", 0, 0.2984, 0.25], ["Cs", "8f", 0, 0.155, 0.531], ["Cs", "8f", 0, 0.4543, 0.6176], ["Bi", "4c", 0, 1.0069, 0.25], ["F", "8f", 0, 0.3455, 0.0475]], "relaxed_in": "r²SCAN+rVV10", "starting_structure": "a calculated one from the Alexandria database"}, "values": {"filled_shells": {"Cs 5p": {"electrons_per_atom": 5.9, "centre_eV": -10.03, "lower_mark_eV": -10.6, "upper_mark_eV": -9.5}, "Bi 6s": {"electrons_per_atom": 1.8, "centre_eV": -8.88, "lower_mark_eV": -10.3, "upper_mark_eV": -8.6}, "Bi 6p": {"electrons_per_atom": 4.7, "centre_eV": -0.34, "lower_mark_eV": -0.6, "upper_mark_eV": -0.1}, "F 2p": {"electrons_per_atom": 5.9, "centre_eV": -5.01, "lower_mark_eV": -5.4, "upper_mark_eV": -4.9}}, "shares_within_0.3_eV_of_the_valence_band_top_percent": {"Bi 6p": 82, "the rest": 18}, "shares_within_0.3_eV_of_the_conduction_band_bottom_percent": {"Bi 6p": 9, "Bi 6s": 8, "the rest": 84}, "shares_of_the_highest_filled_state_percent": {"Bi 6p": 91, "the rest": 9}, "shares_of_the_lowest_empty_state_percent": {"Bi 6s": 9, "the rest": 91}}, "ground_state": {"method": "r²SCAN+rVV10", "program": "our DFT code", "energy_above_hull_meV_per_atom": 54, "magnetic_order": "none"}, "notes_on_the_results": {"notes": ["The highest energy at which Cs 5p holds most of the states is −9.26 eV, and the next band begins 0.35 eV above that.", "The rest of the states lies in shells that aren't named, such as most elements' outer s, or in no orbital, as between the atoms. At the conduction-band bottom it is so large that the named shells are a poor description. Most metals' empty p shells aren't projected on, so their neighbours' counts and shares take in part of that weight.", "The remaining notes are on the crystal's structure and ground state.", "The crystal's relaxation moved far from the starting structure."]}, "run_times": {"this_property": ["Our DFT code, r²SCAN+rVV10 single point with density of states (16 atoms, 75 k-points, 400-point k-mesh for the density of states): 82 s on 16 vCPUs (Intel Xeon)."]}}